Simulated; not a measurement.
{"formula": "AuSbO3", "space_group": "C2/m", "property": "point defect", "of": {"defect": "Au vacancy"}, "method": {"name": "HSE06 supercell at one k-point, with the atoms held where r²SCAN left them after a search in PBEsol, and corrected for its size", "program": "VASP 6.6.1, with our DFT code for the band gap and the permittivities, and pydefect 0.10.1 for the correction", "known_error": "This sort of defect wasn't checked systematically, but donors' levels deeper than 0.1 eV were 0.3 eV from measured ones on average, and anion vacancies' 0.5 eV; those tests had no host whose gap r²SCAN closes."}, "notes": ["Charges from +1 to −3 were calculated, in a supercell of 60 atoms whose images lie 9.5 Å apart. There, at one mean-value k-point, away from Γ, VASP relaxed 15 defect structures with PBEsol, and then, with r²SCAN, the best at each charge that the defect held. A relaxation stops, often at its first step in the second functional, once it is predicted to gain under 4 meV more in the first or 8 meV in the second, and that gain is counted. One that runs out of steps may have up to 50 meV left. The size correction (after Kumagai and Oba) uses a static permittivity of 5.7 to 7.8 by axis, from our DFT code's perturbation theory with r²SCAN. That functional gives this crystal next to no gap, so the permittivity is a rough one, from a coarse k-mesh that avoids the points of high symmetry, and with the response to a field in HSE06.", "At a charge of −1 or above, the vacancy's holes can bond the anions around it in many ways. So further starting structures brought those anions together, or moved one towards the empty site. The most promising new structures, if any, were also relaxed in r²SCAN, and count where it finds them clearly lower. A still lower one isn't ruled out."], "caution": "Some of these results are doubtful; see the notes after them.", "structure": {"cell": {"a": 5.394, "b": 9.218, "c": 6.471, "beta": 105.76}, "sites": [["Au", "4g", 0, 0.1813, 0], ["Sb", "4h", 0, 0.34, 0.5], ["O", "4i", 0.4458, 0, 0.6832], ["O", "8j", 0.1294, 0.1893, 0.329]], "relaxed_in": "r²SCAN", "starting_structure": "a calculated one from the Open Quantum Materials Database"}, "values": {"host_band_gap_eV": 0.52, "stable_charges": [0, -1], "further_charges_may_be_stable": true, "transition_levels": [{"charges": "0/-1", "above_valence_band_eV": null, "below_conduction_band_eV": null}]}, "ground_state": {"method": "r²SCAN", "program": "our DFT code", "energy_above_hull_meV_per_atom": 40, "magnetic_order": "none"}, "notes_on_the_results": {"notes": ["The perfect crystal gains by a distortion that a defect or a carrier set off in another calculation, so it is probably unstable at 0 K, and these numbers are for the undistorted form.", "VASP then ran HSE06 on one of the defect's structures and on the perfect cell, with the atoms held. Those are the states that were stable in r²SCAN or might become so, and the hybrid hasn't tested any other charge. The valence-band top is the perfect cell's highest level, moved by r²SCAN's step from its k-point to the true top, and the gap of 0.5 eV is HSE06's by our DFT code. Spin–orbit coupling is left out, and may narrow that gap by up to a few tenths of an eV.", "As the Fermi level rises through the gap, the defect's charge goes from 0 to −1. (0/−1) isn't settled: at a charge of 0, no state was found that holds its hole, but with a calculated band mass of 20 free-electron masses that would be bound too tightly for a hydrogen-like model. It isn't known whether the defect can turn positive.", "Counting from the valence-band top, the study from r²SCAN's energies, in the same gap, has (0/−1) not settled.", "At a charge of −1, its 2 nearest O (at first 2.05 Å away) move by under 0.05 Å on average.", "With so narrow a gap in r²SCAN the bands are far from parabolic, so the band mass is rough, and so is a shallow level's depth.", "In r²SCAN the crystal's bands meet or nearly do, so its step to the valence-band top is rough.", "The remaining notes are on the crystal's structure and ground state.", "The ground state's bands, in r²SCAN, touch or overlap only slightly, and that functional can close a real gap."]}, "run_times": {"this_property": ["Our DFT code, r²SCAN single point, 2 runs (10 atoms): 5 s (63 k-points) and 9 s (245 k-points) on 4 vCPUs.", "Our DFT code, r²SCAN single point with band energies, 5 runs (10 atoms): from 8 s (180 k-points, bands at 27 k-points) to 2.7 min (180 k-points, bands at 1,373 k-points) on 4 vCPUs, summing to 3.4 min.", "Our DFT code, HSE06 single point with band energies, 2 runs (10 atoms, 100 k-points): 52 s (bands at 4 k-points) and 2.2 min (bands at 5 k-points) on 16 vCPUs.", "Our DFT code, r²SCAN DFPT permittivity and Born charges with their ground state (10 atoms, 48 k-points): 2.4 min on 4 vCPUs (AMD EPYC 9R45).", "Our DFT code, HSE06 DFPT permittivity and Born charges with their ground state (10 atoms, 48 k-points): 12 min on 16 vCPUs (AMD EPYC).", "Our DFT code, r²SCAN DFPT Γ-point phonons with their ground state (10 atoms, 48 k-points): 20 s on 16 vCPUs (AMD EPYC).", "pydefect, finite-size charge corrections, 17 runs: 2 to 3 s each on 4 vCPUs, summing to 43 s.", "Its runs, timed or not, include those on the perfect crystal, and the semilocal search for the defect's structures."]}}